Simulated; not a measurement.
{"formula": "NaSn2(PO4)3", "space_group": "R-3", "property": "band gap", "method": {"name": "HSE06, without phonons or spin–orbit coupling, but for the values that name the coupling", "program": "dft"}, "notes": ["HSE06's band edges were sought on its k-mesh, at points where the ground state's bands lie at or near their edges, and where its own levels pointed to a narrower gap. So a place that symmetry doesn't fix is usually taken from those bands, and is only rough.", "The change that spin–orbit coupling makes to the gap is from HSE06 made self-consistent with it.", "Coordinates of k are in the reciprocal axes of the conventional cell."], "values": {"band_gap_eV": 5.77, "gap_type": "indirect", "valence_top_at": "near k = (0.4, −0.13, 1.33)", "conduction_bottom_at": "Γ", "least_direct_gap_eV": 5.82, "least_direct_gap_at": "Γ", "band_gap_with_spin_orbit_eV": 5.77, "least_direct_gap_with_spin_orbit_eV": 5.82}, "structure": {"cell": {"a": 8.577, "c": 22.447}, "sites": [["Na", "3a", 0, 0, 0], ["Na", "3b", 0, 0, 0.5], ["Sn", "6c", 0, 0, 0.1451], ["Sn", "6c", 0, 0, 0.3531], ["P", "18f", 0.0011, 0.2928, 0.7498], ["O", "18f", 0.0037, 0.8032, 0.1925], ["O", "18f", 0.0131, 0.1872, 0.0862], ["O", "18f", 0.0488, 0.2179, 0.6953], ["O", "18f", 0.0569, 0.2049, 0.4113]], "relaxed_in": "r²SCAN", "starting_structure": "a calculated one from the Materials Project"}, "ground_state": {"method": "r²SCAN", "program": "dft", "energy_above_hull_meV_per_atom": 0, "band_gap_eV": 4.58, "band_gap_with_spin_orbit_eV": 4.59, "magnetic_order": "none"}, "notes_on_the_results": {"on_the_method": {"known_error": "In our tests on crystals other than halides to which it gave 4 to 6 eV, HSE06 missed 14 measured band gaps by 0.4 eV on average, nearly always too narrow, and 28 edges of absorption by as much, either way."}}, "run_times": {"this_property": ["HSE06 single point with band energies, 2 runs (36 atoms): 27 s (2×2×2 k-mesh, bands at 1 k-point) and 45 s (16 k-points, bands at 3 k-points) on 16 vCPUs (AMD EPYC).", "HSE06+SOC single point with band energies (36 atoms, 2×2×2 k-mesh, bands at 1 k-point): 1.7 min on 32 vCPUs (AMD EPYC).", "Together these used 73 vCPU-minutes."]}}